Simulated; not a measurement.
{"formula": "Zn2Ta2O7", "space_group": "C2/c", "property": "Seebeck coefficient against doping and temperature", "of": {"carriers": "electrons"}, "method": {"name": "Boltzmann equation at a constant relaxation time, on HSE06's bands with spin–orbit coupling, as our own script fitted them to its levels and r²SCAN's", "program": "The DFT code and BoltzTraP2 26.3.1", "known_error": "In our only tests with gaps over 1 eV in r²SCAN, on three oxides and TiCoSb, whose gaps reach 2.2 eV, it fell short of all 14 measured coefficients, typically by a third."}, "notes": ["BoltzTraP2 interpolated the bands from 150 k-points that symmetry leaves distinct, and misses further points near the edges by about 2 meV.", "Each mass is that of one parabolic band with as many electrons and the same conductivity or Seebeck coefficient.", "The values without an axis are for grains of all orientations side by side. In so low a symmetry the axes are the conductivity's principal ones, which are found anew at each doping and temperature.", "While one sign of carrier conducts, the coefficient depends on how the relaxation time changes with energy, and not on its length. The second set of values has scattering in proportion to the density of states, which in doped crystals missed measurements by more, nearly always falling short, and sometimes had the wrong sign.", "The highest power factor is sought among the dopings of 10¹⁷ to 10²¹ per cm³ that give the coefficient the carriers' own sign, and leave the Fermi level within 0.5 eV of the gap.", "Doping only moves the Fermi level in the static crystal's bands, which is crude at 10²¹ per cm³. Phonon drag and polarons are left out, and whether the crystal can be so doped or so heated isn't calculated.", "The remaining notes are on the crystal's structure and ground state.", "In a wide-gap oxide of Ti, V, Nb, Ta, Mo or W, the gap in r²SCAN is typically 0 to 15% below the measured edge of absorption, by our tests."], "caution": "The crystal's structure or ground state is in some doubt; see the notes after the results.", "structure": {"cell": {"a": 6.713, "b": 8.558, "c": 11.084, "beta": 111.13}, "sites": [["Zn", "8f", 0.203, 0.0646, 0.4962], ["Ta", "8f", 0.3002, 0.2179, 0.804], ["O", "4e", 0, 0.7502, 0.25], ["O", "8f", 0.1121, 0.1172, 0.0777], ["O", "8f", 0.1547, 0.2945, 0.3586], ["O", "8f", 0.186, 0.4738, 0.1236]], "relaxed_in": "r²SCAN", "starting_structure": "a guess, made by putting other elements into another crystal's structure, and relaxing or resizing it with learned potentials"}, "values": {"net_doping_per_cm3": [1e+18, 1e+19, 1e+20, 1e+21], "seebeck_coefficient_microvolt_per_K": {"300 K": [-584, -387, -197, -51], "600 K": [-669, -471, -275, -97], "900 K": [-717, -519, -322, -133]}, "seebeck_coefficient_with_scattering_by_density_of_states_microvolt_per_K": {"300 K": [-532, -335, -151, -6], "600 K": [-615, -417, -221, -38], "900 K": [-665, -466, -269, -77]}, "seebeck_coefficient_by_axis_microvolt_per_K": {"best conducting": {"300 K": [-583, -386, -196, -49], "600 K": [-666, -467, -271, -90], "900 K": [-710, -512, -315, -123]}, "second": {"300 K": [-580, -382, -192, -44], "600 K": [-664, -466, -270, -96], "900 K": [-718, -520, -324, -140]}, "third": {"300 K": [-599, -402, -212, -68], "600 K": [-688, -490, -294, -115], "900 K": [-735, -537, -339, -149]}}, "conductivity_over_relaxation_time_1e18_per_ohm_m_s": {"300 K": [0.015, 0.15, 1.4, 11], "600 K": [0.012, 0.12, 1.1, 8.3], "900 K": [0.0081, 0.081, 0.78, 6.0]}, "conductivity_over_relaxation_time_by_axis_1e18_per_ohm_m_s": {"best conducting": {"300 K": [0.024, 0.24, 2.3, 18], "600 K": [0.019, 0.19, 1.8, 13], "900 K": [0.013, 0.13, 1.2, 9.2]}, "second": {"300 K": [0.014, 0.14, 1.3, 9.3], "600 K": [0.01, 0.1, 1.0, 7.0], "900 K": [0.0072, 0.071, 0.69, 5.3]}, "third": {"300 K": [0.0065, 0.065, 0.66, 6.3], "600 K": [0.0059, 0.059, 0.58, 4.8], "900 K": [0.0045, 0.044, 0.44, 3.6]}}, "fermi_level_above_the_conduction_band_bottom_eV": {"300 K": [-0.11, -0.05, 0.02, 0.15], "600 K": [-0.29, -0.17, -0.04, 0.12], "900 K": [-0.49, -0.31, -0.13, 0.07]}, "conductivity_mass_in_electron_masses": {"300 K": [1.9, 1.9, 1.9, 2.5], "600 K": [2.4, 2.4, 2.5, 3.4], "900 K": [3.5, 3.5, 3.6, 4.7]}, "seebeck_mass_in_electron_masses": {"300 K": [2.0, 2.0, 2.0, 1.7], "600 K": [1.9, 1.9, 1.9, 1.7], "900 K": [1.9, 1.9, 1.9, 1.7]}, "highest_power_factor_over_relaxation_time_1e10_W_per_m_K2_s": {"300 K": 6.0, "600 K": 11, "900 K": 12}, "doping_at_that_power_factor_per_cm3": {"300 K": 2e+20, "600 K": 3e+20, "900 K": 5e+20}, "seebeck_coefficient_at_that_power_factor_microvolt_per_K": {"300 K": -146, "600 K": -176, "900 K": -188}, "gap_of_these_bands_eV": 5.43}, "ground_state": {"method": "r²SCAN", "program": "dft", "energy_above_hull_meV_per_atom": 77, "magnetic_order": "none"}, "notes_on_the_results": {"notes": ["The bands are r²SCAN's, corrected by a fit to HSE06's own levels at 36 k-points. Near the edges the fit misses a point that is left out of it by about 7 meV, on average.", "The bands have a gap of 5.43 eV, against a gap of 4.22 eV in r²SCAN with spin–orbit coupling.", "Within 0.3 eV of their bottom, the conduction bands have minima at the zone-boundary point k = (0, 1, 0) (one valley) and at a point near k = (0.56, 0, −0.75) (2 valleys, 0.30 eV higher). Here k is in the reciprocal axes of the conventional cell. Near the valence band's top the fit misses one of HSE06's own levels by 31 meV. Valleys with a barrier of under 15 meV between them count as one.", "The remaining notes are on the crystal's structure and ground state.", "The crystal's relaxation moved far from the starting structure.", "Learned potentials relaxed some other structures of this formula and put them higher, and DFT didn't calculate them, so one may still be lower."]}, "run_times": {"this_property": ["r²SCAN+SOC single point with band energies, 5 runs (22 atoms, 32 k-points): from 8 s (bands at 6 k-points) to 26 s (bands at 61 k-points) on 16 vCPUs (AMD EPYC), summing to 99 s.", "Gaussian-process model of a hybrid's correction to the bands, 3 runs: 2 s each on 4 vCPUs (Intel Xeon), summing to 6 s.", "HSE06+SOC single point with band energies, 3 runs (22 atoms, 12 k-points, light settings): from 56 s to 2.6 min (both of those: bands at 9 k-points) on 32 vCPUs, summing to 4.6 min.", "BoltzTraP2, band interpolation and Boltzmann transport (22 atoms, 20 bands, 150 irreducible k-points): 6 s on 4 vCPUs (Intel Xeon).", "BoltzTraP2, band interpolation and search for valleys (22 atoms, 20 bands, 150 irreducible k-points): 2 s on 4 vCPUs (Intel Xeon).", "Together these used 2.9 vCPU-hours."]}}